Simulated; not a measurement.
{"material": "amorphous Al₂O₃ on InGaSb₂", "family": "amorphous insulators on silicon, germanium and other cubic channels", "design": {"channel": "InGaSb2", "host": "Al", "guest": "Al", "share": 0.2, "nitrogen": 0}, "what": "one periodic stack of amorphous Al₂O₃ and InGaSb₂(001), with two interfaces", "formula": "Al80Ga24In24O132Sb40", "method": "A stack is periodic, with two abrupt interfaces on InGaSb₂(001), and has no native oxide, interlayer, hydrogen or fixed charge. Both of the channel's faces end in Ga and In. The insulator has just enough extra anions to take the electrons of the faces' cut bonds. The channel is an unstrained, ordered cell of eight atoms, and not a random alloy. The insulator was melted and quenched between the faces by the learned potential PET-MAD, with every mass set to 25 u, under restraints that keep the channel whole, its back bonds free of anions, the anions apart and the film unpolarised. Then r²SCAN relaxed it for up to about eight steps at one k-point, with the channel's inner planes held, and lined up the two sides by the potentials at their atoms. The insulator's edges are medians over 6 cells of the glass alone, which PET-MAD quenched and r²SCAN relaxed. They are from PBE0 with 1/ε∞ of exact exchange, in one snapshot of PET-MAD's zero-point and 300 K vibrations. The channel's edges are HSE06's at r²SCAN's lattice, with the valence edge raised as spin–orbit coupling raises r²SCAN's. The code is our DFT code, but for the channel's lattice and spin–orbit shift and the glass's ε∞, which are VASP's.", "check_against_measurements": {"summary": "This method failed its check, against internal photoemission from one group on 12 channels and photoemission from seven groups on silicon. Between channels, a change in the insulator's conduction edge over the channel's valence edge was 0.68 eV off (root mean square), where 0.5 was allowed and predicting no change gives 0.70. A change of insulator was 0.69 eV off for electrons, against 0.64, and 0.87 for holes, against 0.92. Without silica, both were about twice as far off as predicting no change. Against internal photoemission, the conduction edges of insulators other than silica lay 0.5 eV too low on silicon, on average, and 0.5 eV too high on germanium. Barriers for holes were 0.7 eV too high on average, and Al₂O₃'s and HfO₂'s on silicon 0.9 to 2.3 eV too high. Nine of the alloy channels weren't compared, SiGe among them. The channel's gap, which the barrier for electrons subtracts, is unchecked, as are the density, the permittivity and the bonds.", "properties": {}}, "caveats": ["The potential feels no long-range field, and it sets where the ions near the interface end up, and so the interface's dipole. Melting eight pairs again in r²SCAN moved their mean barriers by up to 0.7 eV, and the standard errors leave that out.", "A stack has a gap if r²SCAN gives it over 0.3 eV at its one k-point. The others are averaged in, and the mean is unsound if they are the majority.", "By our own rule, a cell is partly crystallised if its cations' strongest Bragg peak is over half a perfect crystal's. Glassy ones have 0.15 to 0.4 of it, and some lie between.", "The hybrid's gaps of these glasses can miss those of real films by about 2 eV either way. Silica's is 9.9 eV against a measured 8.9 (Afanas'ev and Stesmans, 2000)."], "caution": "Some of these results are doubtful; see the notes after them.", "this_stack": {"electron_barrier_ev": 2.854, "hole_barrier_ev": 4.275, "r2scan_gap_at_one_k_point_ev": 1.039}, "mean_of_all_stacks": {"electron_barrier_ev": 3.011, "hole_barrier_ev": 4.119, "percent_with_a_gap": 90.0}, "partly_crystallised": false, "strongest_bragg_peak_of_the_cations": 0.19, "mean_atom_of_the_channel_faces": {"bonds_to_insulator_anions": 2.25, "bonds_to_insulator_cations": 0.375, "bonds_along_the_face": 0.0, "share_with_under_four_bonds": 0.062}, "largest_force_left_ev_angstrom": 0.054, "quench_ps": 14.1, "structure_from_learned_potential": {"lattice_angstrom": [[12.697, 0.0, 0.0], [0.0, 12.697, 0.0], [0.0, 0.0, 32.426]], "sites_fractional": [["Ga", 0.9697, 0.9901, 0.4984], ["In", 0.2104, 0.2033, 0.4841], ["Ga", 0.0134, 0.4774, 0.483], ["In", 0.2467, 0.7486, 0.4864], ["Ga", 0.541, 0.0293, 0.4968], ["In", 0.7877, 0.3065, 0.4902], ["Ga", 0.5422, 0.5244, 0.4862], ["In", 0.748, 0.7405, 0.4899], ["Sb", 0.1202, 0.3583, 0.4322], ["Sb", 0.3858, 0.1117, 0.4453], ["Sb", 0.1063, 0.8765, 0.4418], ["Sb", 0.3943, 0.6276, 0.443], ["Sb", 0.6255, 0.3779, 0.4387], ["Sb", 0.8785, 0.1306, 0.4443], ["Sb", 0.6203, 0.8803, 0.4429], ["Sb", 0.8994, 0.63, 0.4413], ["Ga", 0.9915, 0.2401, 0.389], ["In", 0.2474, 0.9941, 0.3933], ["Ga", 0.005, 0.7535, 0.3905], ["In", 0.2566, 0.5038, 0.3921], ["Ga", 0.4955, 0.2459, 0.394], ["In", 0.7512, 0.0034, 0.3925], ["Ga", 0.503, 0.7557, 0.3923], ["In", 0.7595, 0.5094, 0.3922], ["Sb", 0.1164, 0.125, 0.3426], ["Sb", 0.3836, 0.375, 0.3426], ["Sb", 0.1164, 0.625, 0.3426], ["Sb", 0.3836, 0.875, 0.3426], ["Sb", 0.6164, 0.125, 0.3426], ["Sb", 0.8836, 0.375, 0.3426], ["Sb", 0.6164, 0.625, 0.3426], ["Sb", 0.8836, 0.875, 0.3426], ["Ga", 0.0, 0.0, 0.2937], ["In", 0.25, 0.25, 0.2937], ["Ga", 0.0, 0.5, 0.2937], ["In", 0.25, 0.75, 0.2937], ["Ga", 0.5, 0.0, 0.2937], ["In", 0.75, 0.25, 0.2937], ["Ga", 0.5, 0.5, 0.2937], ["In", 0.75, 0.75, 0.2937], ["Sb", 0.1164, 0.375, 0.2447], ["Sb", 0.3836, 0.125, 0.2447], ["Sb", 0.1164, 0.875, 0.2447], ["Sb", 0.3836, 0.625, 0.2447], ["Sb", 0.6164, 0.375, 0.2447], ["Sb", 0.8836, 0.125, 0.2447], ["Sb", 0.6164, 0.875, 0.2447], ["Sb", 0.8836, 0.625, 0.2447], ["Ga", 0.0, 0.25, 0.1958], ["In", 0.25, 0.0, 0.1958], ["Ga", 0.0, 0.75, 0.1958], ["In", 0.25, 0.5, 0.1958], ["Ga", 0.5, 0.25, 0.1958], ["In", 0.75, 0.0, 0.1958], ["Ga", 0.5, 0.75, 0.1958], ["In", 0.75, 0.5, 0.1958], ["Sb", 0.1164, 0.125, 0.1468], ["Sb", 0.3836, 0.375, 0.1468], ["Sb", 0.1164, 0.625, 0.1468], ["Sb", 0.3836, 0.875, 0.1468], ["Sb", 0.6164, 0.125, 0.1468], ["Sb", 0.8836, 0.375, 0.1468], ["Sb", 0.6164, 0.625, 0.1468], ["Sb", 0.8836, 0.875, 0.1468], ["Ga", 0.9971, 0.0087, 0.0972], ["In", 0.2559, 0.2487, 0.0949], ["Ga", 0.0055, 0.498, 0.0948], ["In", 0.2632, 0.738, 0.0967], ["Ga", 0.4988, 0.001, 0.0999], ["In", 0.753, 0.2485, 0.0987], ["Ga", 0.4941, 0.5054, 0.0961], ["In", 0.7561, 0.7464, 0.0981], ["Sb", 0.1133, 0.3694, 0.0401], ["Sb", 0.3874, 0.1143, 0.0477], ["Sb", 0.1358, 0.8909, 0.056], ["Sb", 0.3734, 0.6051, 0.0419], ["Sb", 0.6255, 0.377, 0.0487], ["Sb", 0.8736, 0.1239, 0.0457], ["Sb", 0.6272, 0.8834, 0.0548], ["Sb", 0.9008, 0.6402, 0.0449], ["Ga", 0.9599, 0.2654, 0.9936], ["In", 0.2565, 0.9763, 0.9891], ["Ga", 0.0455, 0.7651, 0.0039], ["In", 0.1757, 0.515, 0.9783], ["Ga", 0.5518, 0.2064, 0.0085], ["In", 0.747, 0.9902, 0.993], ["Ga", 0.5153, 0.7411, 0.015], ["In", 0.7817, 0.4873, 0.003], ["O", 0.9294, 0.8598, 0.5224], ["Al", 0.5061, 0.0019, 0.6913], ["Al", 0.7005, 0.4024, 0.8871], ["O", 0.3694, 0.2636, 0.7278], ["Al", 0.2408, 0.1017, 0.6311], ["Al", 0.8181, 0.9583, 0.9067], ["Al", 0.4237, 0.8721, 0.5613], ["O", 0.0933, 0.064, 0.5098], ["Al", 0.8556, 0.1642, 0.5699], ["O", 0.409, 0.6373, 0.8458], ["Al", 0.8751, 0.2209, 0.8978], ["O", 0.9667, 0.4193, 0.5817], ["Al", 0.4924, 0.7586, 0.7085], ["Al", 0.0169, 0.9541, 0.9406], ["O", 0.6567, 0.6807, 0.9081], ["Al", 0.8071, 0.5391, 0.7552], ["Al", 0.3294, 0.572, 0.6329], ["Al", 0.8868, 0.5128, 0.5579], ["O", 0.2527, 0.7517, 0.7997], ["O", 0.3207, 0.1579, 0.9104], ["O", 0.8877, 0.9562, 0.9596], ["Al", 0.9834, 0.7646, 0.5579], ["O", 0.7401, 0.9267, 0.8532], ["Al", 0.2448, 0.7457, 0.5767], ["O", 0.4711, 0.6134, 0.9155], ["Al", 0.0933, 0.1283, 0.5569], ["Al", 0.44, 0.1268, 0.9351], ["Al", 0.2987, 0.2994, 0.9067], ["O", 0.9496, 0.6988, 0.7713], ["O", 0.6076, 0.7962, 0.6251], ["O", 0.0309, 0.7868, 0.8269], ["O", 0.9836, 0.2158, 0.5639], ["Al", 0.1593, 0.4351, 0.643], ["O", 0.7526, 0.245, 0.5497], ["Al", 0.9744, 0.3572, 0.6317], ["O", 0.8335, 0.3493, 0.6341], ["O", 0.9713, 0.2421, 0.6661], ["Al", 0.1905, 0.7423, 0.9381], ["O", 0.125, 0.2708, 0.7321], ["O", 0.3188, 0.0888, 0.8287], ["Al", 0.6066, 0.8767, 0.8508], ["O", 0.8124, 0.8564, 0.77], ["O", 0.3073, 0.8317, 0.5384], ["O", 0.8141, 0.8091, 0.6823], ["O", 0.7092, 0.8957, 0.9364], ["Al", 0.8327, 0.9114, 0.5661], ["Al", 0.4527, 0.0672, 0.8511], ["O", 0.6484, 0.6139, 0.5107], ["O", 0.0321, 0.4682, 0.6603], ["O", 0.0689, 0.0662, 0.7122], ["O", 0.7667, 0.2516, 0.7914], ["O", 0.1121, 0.4474, 0.5274], ["Al", 0.1298, 0.9407, 0.7054], ["O", 0.175, 0.292, 0.9291], ["O", 0.9094, 0.5226, 0.7912], ["O", 0.2439, 0.9599, 0.7555], ["Al", 0.2226, 0.5106, 0.5509], ["O", 0.8014, 0.5096, 0.9138], ["O", 0.6242, 0.6743, 0.9823], ["O", 0.3824, 0.977, 0.8861], ["O", 0.2288, 0.9813, 0.6606], ["Al", 0.5346, 0.6768, 0.8711], ["Al", 0.6677, 0.1577, 0.9196], ["O", 0.3717, 0.3113, 0.8595], ["Al", 0.7554, 0.7737, 0.7337], ["O", 0.4293, 0.3986, 0.796], ["O", 0.9293, 0.9759, 0.807], ["O", 0.3895, 0.8988, 0.6114], ["Al", 0.5377, 0.5194, 0.6592], ["Al", 0.6264, 0.6406, 0.7982], ["O", 0.588, 0.1564, 0.5119], ["Al", 0.1554, 0.7106, 0.6776], ["O", 0.5413, 0.1205, 0.8963], ["Al", 0.2808, 0.827, 0.7543], ["Al", 0.0723, 0.3372, 0.5613], ["Al", 0.9482, 0.5768, 0.6648], ["O", 0.1141, 0.3286, 0.6143], ["Al", 0.959, 0.8361, 0.7827], ["Al", 0.3543, 0.5541, 0.8953], ["O", 0.2033, 0.1958, 0.6683], ["O", 0.1219, 0.0466, 0.9557], ["O", 0.6434, 0.5736, 0.8456], ["Al", 0.0004, 0.0404, 0.76], ["Al", 0.3188, 0.8736, 0.6558], ["O", 0.3218, 0.5503, 0.7592], ["O", 0.1707, 0.2397, 0.5438], ["O", 0.9802, 0.3318, 0.8012], ["O", 0.8864, 0.4381, 0.5077], ["Al", 0.9357, 0.4348, 0.8363], ["O", 0.2178, 0.8187, 0.7049], ["O", 0.9085, 0.826, 0.5996], ["Al", 0.4851, 0.3922, 0.9496], ["O", 0.6451, 0.1291, 0.9734], ["O", 0.9418, 0.637, 0.5478], ["O", 0.8163, 0.1442, 0.62], ["O", 0.5285, 0.959, 0.5476], ["Al", 0.3762, 0.6618, 0.7925], ["Al", 0.829, 0.2323, 0.6659], ["Al", 0.0755, 0.1904, 0.6928], ["O", 0.2157, 0.7905, 0.6311], ["O", 0.042, 0.9005, 0.6594], ["O", 0.0699, 0.8283, 0.9508], ["O", 0.3486, 0.1349, 0.6031], ["O", 0.5103, 0.1699, 0.8152], ["O", 0.8735, 0.0382, 0.547], ["Al", 0.7549, 0.18, 0.7405], ["Al", 0.7529, 0.6128, 0.8795], ["Al", 0.6234, 0.8633, 0.5752], ["O", 0.3648, 0.6769, 0.601], ["O", 0.0903, 0.082, 0.7995], ["O", 0.792, 0.4252, 0.8422], ["O", 0.757, 0.1216, 0.689], ["O", 0.1045, 0.4776, 0.7559], ["O", 0.1525, 0.6777, 0.987], ["O", 0.4041, 0.7607, 0.7514], ["O", 0.8453, 0.6833, 0.8545], ["Al", 0.0084, 0.5811, 0.7508], ["O", 0.0175, 0.6971, 0.6576], ["O", 0.7401, 0.2775, 0.9071], ["Al", 0.2585, 0.0476, 0.8773], ["O", 0.5086, 0.2836, 0.5845], ["O", 0.7094, 0.0582, 0.7764], ["O", 0.7855, 0.0942, 0.9069], ["Al", 0.6355, 0.5519, 0.5596], ["O", 0.2883, 0.8432, 0.9431], ["O", 0.1141, 0.6418, 0.723], ["Al", 0.1643, 0.7986, 0.8402], ["Al", 0.2176, 0.0262, 0.8011], ["O", 0.4845, 0.6557, 0.6699], ["O", 0.3656, 0.419, 0.924], ["Al", 0.4741, 0.1668, 0.6167], ["Al", 0.4424, 0.4076, 0.5747], ["O", 0.2487, 0.5985, 0.9279], ["Al", 0.7086, 0.3687, 0.8058], ["Al", 0.6198, 0.7895, 0.9406], ["O", 0.5102, 0.6021, 0.7736], ["Al", 0.3034, 0.4011, 0.8252], ["O", 0.8975, 0.3909, 0.9734], ["O", 0.2141, 0.6458, 0.5385], ["Al", 0.2507, 0.2864, 0.707], ["O", 0.9215, 0.1609, 0.8497], ["O", 0.4753, 0.1311, 0.6703], ["O", 0.6093, 0.3522, 0.8433], ["O", 0.1349, 0.0471, 0.598], ["Al", 0.7895, 0.9648, 0.8037], ["O", 0.8483, 0.5732, 0.6301], ["O", 0.506, 0.4875, 0.9868], ["O", 0.1586, 0.7143, 0.8833], ["O", 0.1091, 0.8167, 0.5721], ["O", 0.5177, 0.451, 0.7099], ["Al", 0.2117, 0.5361, 0.7242], ["Al", 0.5701, 0.572, 0.9506], ["Al", 0.7649, 0.4663, 0.6272], ["Al", 0.5747, 0.0702, 0.7864], ["O", 0.5363, 0.467, 0.5407], ["O", 0.5866, 0.588, 0.6079], ["O", 0.7339, 0.9437, 0.6077], ["O", 0.5017, 0.0611, 0.7408], ["O", 0.9723, 0.2008, 0.9397], ["Al", 0.4499, 0.486, 0.7547], ["O", 0.6005, 0.4441, 0.9225], ["O", 0.6069, 0.1249, 0.6049], ["Al", 0.0159, 0.0502, 0.8487], ["O", 0.5183, 0.7683, 0.5614], ["O", 0.2347, 0.4181, 0.6888], ["Al", 0.9329, 0.4504, 0.9251], ["Al", 0.6548, 0.3762, 0.7134], ["O", 0.4776, 0.2535, 0.9584], ["O", 0.5382, 0.9763, 0.8241], ["O", 0.7508, 0.4848, 0.5719], ["Al", 0.1375, 0.5678, 0.8854], ["Al", 0.4188, 0.8914, 0.9295], ["O", 0.6284, 0.9778, 0.6707], ["O", 0.9406, 0.3565, 0.8852], ["O", 0.9028, 0.1419, 0.7563], ["O", 0.2073, 0.3288, 0.8049], ["Al", 0.9358, 0.8111, 0.6525], ["Al", 0.8995, 0.2204, 0.8014], ["Al", 0.4812, 0.1945, 0.7203], ["O", 0.4324, 0.8817, 0.6894], ["Al", 0.708, 0.0664, 0.6388], ["O", 0.0286, 0.5489, 0.8488], ["Al", 0.1011, 0.3494, 0.7755], ["O", 0.0318, 0.9025, 0.7451], ["O", 0.4278, 0.4699, 0.627], ["O", 0.7801, 0.3051, 0.7102], ["Al", 0.506, 0.704, 0.6111], ["O", 0.6626, 0.4514, 0.6635], ["Al", 0.6857, 0.8542, 0.6617], ["O", 0.8977, 0.5587, 0.7148], ["O", 0.73, 0.8351, 0.5426], ["O", 0.3301, 0.4301, 0.5468], ["O", 0.9614, 0.9681, 0.8894], ["O", 0.6012, 0.2528, 0.7342], ["O", 0.6285, 0.796, 0.7114], ["Al", 0.4869, 0.3015, 0.8291], ["Al", 0.9565, 0.6606, 0.8267], ["O", 0.2148, 0.5214, 0.6069], ["Al", 0.6186, 0.2074, 0.5599], ["O", 0.1924, 0.9352, 0.8449], ["O", 0.2529, 0.4997, 0.8599], ["Al", 0.1081, 0.1723, 0.9273], ["O", 0.5296, 0.8284, 0.8933], ["O", 0.4126, 0.0119, 0.9625], ["O", 0.2591, 0.6124, 0.6769], ["O", 0.5922, 0.757, 0.8244], ["O", 0.7289, 0.6539, 0.7602], ["Al", 0.1266, 0.9084, 0.6157], ["O", 0.0555, 0.5183, 0.9282], ["O", 0.4996, 0.8229, 0.967], ["O", 0.1267, 0.1059, 0.8796], ["O", 0.7004, 0.4484, 0.7605]]}, "structure_after_r2scan": {"lattice_angstrom": [[12.697, 0.0, 0.0], [0.0, 12.697, 0.0], [0.0, 0.0, 32.426]], "sites_fractional": [["Ga", 0.937, 0.9692, 0.5016], ["In", 0.2571, 0.2691, 0.4977], ["Ga", 0.9969, 0.465, 0.4797], ["In", 0.23, 0.7393, 0.4858], ["Ga", 0.5237, 0.019, 0.4959], ["In", 0.7678, 0.284, 0.4887], ["Ga", 0.5289, 0.5224, 0.4847], ["In", 0.7418, 0.7329, 0.4917], ["Sb", 0.1272, 0.3574, 0.434], ["Sb", 0.3772, 0.1214, 0.4487], ["Sb", 0.0937, 0.8714, 0.4423], ["Sb", 0.3877, 0.6322, 0.4422], ["Sb", 0.6147, 0.3742, 0.4387], ["Sb", 0.8775, 0.1228, 0.4454], ["Sb", 0.6181, 0.8759, 0.4438], ["Sb", 0.8916, 0.626, 0.4412], ["Ga", 0.9942, 0.2383, 0.3906], ["In", 0.2419, 0.9936, 0.3958], ["Ga", 0.0012, 0.7487, 0.3896], ["In", 0.2545, 0.504, 0.3915], ["Ga", 0.4918, 0.242, 0.3936], ["In", 0.7482, 0.0005, 0.3927], ["Ga", 0.5034, 0.7561, 0.3915], ["In", 0.7535, 0.5031, 0.3923], ["Sb", 0.1164, 0.125, 0.3426], ["Sb", 0.3836, 0.375, 0.3426], ["Sb", 0.1164, 0.625, 0.3426], ["Sb", 0.3836, 0.875, 0.3426], ["Sb", 0.6164, 0.125, 0.3426], ["Sb", 0.8836, 0.375, 0.3426], ["Sb", 0.6164, 0.625, 0.3426], ["Sb", 0.8836, 0.875, 0.3426], ["Ga", 0.0, 0.0, 0.2937], ["In", 0.25, 0.25, 0.2937], ["Ga", 0.0, 0.5, 0.2937], ["In", 0.25, 0.75, 0.2937], ["Ga", 0.5, 0.0, 0.2937], ["In", 0.75, 0.25, 0.2937], ["Ga", 0.5, 0.5, 0.2937], ["In", 0.75, 0.75, 0.2937], ["Sb", 0.1164, 0.375, 0.2447], ["Sb", 0.3836, 0.125, 0.2447], ["Sb", 0.1164, 0.875, 0.2447], ["Sb", 0.3836, 0.625, 0.2447], ["Sb", 0.6164, 0.375, 0.2447], ["Sb", 0.8836, 0.125, 0.2447], ["Sb", 0.6164, 0.875, 0.2447], ["Sb", 0.8836, 0.625, 0.2447], ["Ga", 0.0, 0.25, 0.1958], ["In", 0.25, 0.0, 0.1958], ["Ga", 0.0, 0.75, 0.1958], ["In", 0.25, 0.5, 0.1958], ["Ga", 0.5, 0.25, 0.1958], ["In", 0.75, 0.0, 0.1958], ["Ga", 0.5, 0.75, 0.1958], ["In", 0.75, 0.5, 0.1958], ["Sb", 0.1164, 0.125, 0.1468], ["Sb", 0.3836, 0.375, 0.1468], ["Sb", 0.1164, 0.625, 0.1468], ["Sb", 0.3836, 0.875, 0.1468], ["Sb", 0.6164, 0.125, 0.1468], ["Sb", 0.8836, 0.375, 0.1468], ["Sb", 0.6164, 0.625, 0.1468], ["Sb", 0.8836, 0.875, 0.1468], ["Ga", 0.994, 0.0106, 0.0972], ["In", 0.253, 0.2504, 0.0945], ["Ga", 0.0024, 0.4977, 0.0946], ["In", 0.262, 0.7377, 0.0967], ["Ga", 0.4965, 0.0022, 0.1003], ["In", 0.7503, 0.251, 0.0978], ["Ga", 0.4904, 0.5058, 0.0958], ["In", 0.7523, 0.7495, 0.0981], ["Sb", 0.1026, 0.3636, 0.0397], ["Sb", 0.3761, 0.107, 0.0481], ["Sb", 0.1261, 0.8857, 0.056], ["Sb", 0.3613, 0.5971, 0.0416], ["Sb", 0.6123, 0.3701, 0.0479], ["Sb", 0.8636, 0.1166, 0.0451], ["Sb", 0.6145, 0.8773, 0.0541], ["Sb", 0.8902, 0.6351, 0.0451], ["Ga", 0.9456, 0.2596, 0.9933], ["In", 0.2385, 0.9681, 0.9882], ["Ga", 0.0326, 0.7573, 0.0048], ["In", 0.1581, 0.5073, 0.9778], ["Ga", 0.5365, 0.1995, 0.0082], ["In", 0.7309, 0.9837, 0.9925], ["Ga", 0.5004, 0.7343, 0.015], ["In", 0.7697, 0.4799, 0.0057], ["O", 0.8929, 0.8337, 0.5215], ["Al", 0.4812, 0.9893, 0.691], ["Al", 0.6799, 0.3926, 0.8863], ["O", 0.3447, 0.2513, 0.7272], ["Al", 0.2225, 0.0874, 0.6326], ["Al", 0.7987, 0.9483, 0.9064], ["Al", 0.3956, 0.8649, 0.5617], ["O", 0.064, 0.006, 0.5199], ["Al", 0.8364, 0.1455, 0.5699], ["O", 0.3876, 0.6275, 0.8459], ["Al", 0.8553, 0.2119, 0.8977], ["O", 0.9368, 0.394, 0.5781], ["Al", 0.4693, 0.7448, 0.7076], ["Al", 0.9978, 0.9438, 0.9404], ["O", 0.6357, 0.6716, 0.9075], ["Al", 0.7855, 0.5274, 0.7554], ["Al", 0.3073, 0.558, 0.6328], ["Al", 0.8614, 0.4872, 0.552], ["O", 0.2311, 0.7398, 0.7996], ["O", 0.3008, 0.1486, 0.9103], ["O", 0.8692, 0.9457, 0.9597], ["Al", 0.9532, 0.7427, 0.5575], ["O", 0.7179, 0.9176, 0.8526], ["Al", 0.2207, 0.7281, 0.5758], ["O", 0.4516, 0.6033, 0.9154], ["Al", 0.0799, 0.1034, 0.5547], ["Al", 0.4202, 0.1183, 0.9351], ["Al", 0.2785, 0.2899, 0.9069], ["O", 0.9282, 0.6883, 0.7709], ["O", 0.5788, 0.7858, 0.6252], ["O", 0.0095, 0.7764, 0.8265], ["O", 0.9665, 0.1891, 0.5627], ["Al", 0.1356, 0.4219, 0.6412], ["O", 0.7375, 0.232, 0.5501], ["Al", 0.9499, 0.3449, 0.6299], ["O", 0.8102, 0.3398, 0.6347], ["O", 0.9486, 0.2322, 0.6655], ["Al", 0.1726, 0.7328, 0.9378], ["O", 0.1024, 0.2592, 0.7317], ["O", 0.2972, 0.0776, 0.8286], ["Al", 0.5852, 0.8667, 0.8502], ["O", 0.7894, 0.8448, 0.7694], ["O", 0.2796, 0.8203, 0.5398], ["O", 0.7916, 0.7987, 0.6823], ["O", 0.6902, 0.8865, 0.9361], ["Al", 0.8034, 0.8932, 0.5689], ["Al", 0.4311, 0.0572, 0.8509], ["O", 0.6352, 0.6056, 0.5112], ["O", 0.0076, 0.4598, 0.6561], ["O", 0.0466, 0.0559, 0.7119], ["O", 0.7435, 0.239, 0.7912], ["O", 0.0908, 0.4275, 0.5277], ["Al", 0.1118, 0.9323, 0.7051], ["O", 0.1552, 0.282, 0.9296], ["O", 0.8871, 0.5136, 0.792], ["O", 0.2205, 0.9462, 0.756], ["Al", 0.2009, 0.4917, 0.5493], ["O", 0.7828, 0.5013, 0.9124], ["O", 0.606, 0.6673, 0.9815], ["O", 0.3622, 0.9681, 0.8863], ["O", 0.2175, 0.978, 0.667], ["Al", 0.5137, 0.6671, 0.8709], ["Al", 0.6486, 0.1481, 0.9191], ["O", 0.3491, 0.3009, 0.8592], ["Al", 0.732, 0.7623, 0.7329], ["O", 0.4049, 0.3882, 0.7957], ["O", 0.9068, 0.9649, 0.8066], ["O", 0.3653, 0.8972, 0.6116], ["Al", 0.5145, 0.5052, 0.6582], ["Al", 0.6043, 0.6294, 0.7979], ["O", 0.5763, 0.1428, 0.5129], ["Al", 0.1304, 0.7004, 0.6777], ["O", 0.5216, 0.1108, 0.8965], ["Al", 0.2582, 0.8139, 0.7537], ["Al", 0.0471, 0.314, 0.5595], ["Al", 0.9214, 0.5653, 0.6648], ["O", 0.0891, 0.3164, 0.6125], ["Al", 0.9369, 0.8255, 0.7822], ["Al", 0.3347, 0.5441, 0.895], ["O", 0.179, 0.1867, 0.667], ["O", 0.1022, 0.0375, 0.9555], ["O", 0.6229, 0.5633, 0.8454], ["Al", 0.9786, 0.029, 0.7594], ["Al", 0.2951, 0.8662, 0.6557], ["O", 0.2987, 0.5397, 0.758], ["O", 0.1473, 0.2194, 0.5402], ["O", 0.9567, 0.3214, 0.8008], ["O", 0.8683, 0.4197, 0.5025], ["Al", 0.9136, 0.4241, 0.8362], ["O", 0.1959, 0.8064, 0.7041], ["O", 0.8875, 0.8111, 0.6], ["Al", 0.4664, 0.3835, 0.9494], ["O", 0.6289, 0.1222, 0.9734], ["O", 0.9114, 0.6155, 0.5478], ["O", 0.795, 0.1315, 0.6202], ["O", 0.5044, 0.9469, 0.5469], ["Al", 0.354, 0.6503, 0.7923], ["Al", 0.8064, 0.2213, 0.6657], ["Al", 0.0525, 0.1796, 0.6921], ["O", 0.1927, 0.7853, 0.6293], ["O", 0.0226, 0.8888, 0.658], ["O", 0.0524, 0.8189, 0.9514], ["O", 0.3259, 0.1301, 0.6031], ["O", 0.4878, 0.1591, 0.815], ["O", 0.8398, 0.0174, 0.5476], ["Al", 0.7332, 0.1678, 0.7404], ["Al", 0.7321, 0.6043, 0.8789], ["Al", 0.5918, 0.8483, 0.5747], ["O", 0.3394, 0.6643, 0.6015], ["O", 0.0687, 0.0692, 0.7994], ["O", 0.7701, 0.4111, 0.8415], ["O", 0.7364, 0.1096, 0.6893], ["O", 0.082, 0.4656, 0.7552], ["O", 0.1386, 0.6697, 0.9874], ["O", 0.3815, 0.7476, 0.7508], ["O", 0.8236, 0.6756, 0.8539], ["Al", 0.9871, 0.5703, 0.7509], ["O", 0.9935, 0.6852, 0.6583], ["O", 0.7205, 0.2678, 0.9065], ["Al", 0.2377, 0.0374, 0.8773], ["O", 0.4904, 0.2714, 0.5828], ["O", 0.6858, 0.0466, 0.7755], ["O", 0.767, 0.0844, 0.9076], ["Al", 0.6151, 0.5424, 0.5593], ["O", 0.2696, 0.8344, 0.943], ["O", 0.0929, 0.6321, 0.7237], ["Al", 0.1426, 0.7879, 0.8399], ["Al", 0.1962, 0.0138, 0.8012], ["O", 0.4581, 0.6402, 0.6691], ["O", 0.3462, 0.409, 0.924], ["Al", 0.4534, 0.1548, 0.6161], ["Al", 0.4236, 0.3934, 0.5731], ["O", 0.2298, 0.5894, 0.9276], ["Al", 0.6853, 0.3564, 0.8052], ["Al", 0.6006, 0.7807, 0.9403], ["O", 0.4875, 0.5897, 0.774], ["Al", 0.2797, 0.3898, 0.8251], ["O", 0.881, 0.3842, 0.9735], ["O", 0.2009, 0.6263, 0.5366], ["Al", 0.2268, 0.2749, 0.7059], ["O", 0.9008, 0.1514, 0.8496], ["O", 0.4527, 0.1195, 0.6698], ["O", 0.5861, 0.3413, 0.8428], ["O", 0.1218, 0.0282, 0.5992], ["Al", 0.7671, 0.9537, 0.8028], ["O", 0.8123, 0.5667, 0.6352], ["O", 0.4874, 0.4793, 0.9865], ["O", 0.1378, 0.7049, 0.8834], ["O", 0.081, 0.7884, 0.5706], ["O", 0.4941, 0.4405, 0.7095], ["Al", 0.1879, 0.5251, 0.7232], ["Al", 0.5524, 0.563, 0.9502], ["Al", 0.74, 0.4551, 0.627], ["Al", 0.5511, 0.0594, 0.7857], ["O", 0.5099, 0.464, 0.5397], ["O", 0.5645, 0.5764, 0.6078], ["O", 0.7141, 0.9279, 0.612], ["O", 0.4764, 0.0495, 0.7405], ["O", 0.9523, 0.1923, 0.9396], ["Al", 0.4265, 0.4751, 0.7543], ["O", 0.5815, 0.4348, 0.9221], ["O", 0.587, 0.1133, 0.6057], ["Al", 0.9943, 0.0402, 0.8483], ["O", 0.4869, 0.7568, 0.5617], ["O", 0.2097, 0.4065, 0.6876], ["Al", 0.9132, 0.4428, 0.9246], ["Al", 0.6312, 0.3633, 0.7128], ["O", 0.4584, 0.2445, 0.9589], ["O", 0.5155, 0.9657, 0.8238], ["O", 0.7287, 0.4709, 0.5714], ["Al", 0.117, 0.5586, 0.8851], ["Al", 0.3998, 0.8824, 0.9294], ["O", 0.6052, 0.9663, 0.6721], ["O", 0.9203, 0.3477, 0.8852], ["O", 0.8809, 0.1308, 0.7563], ["O", 0.1815, 0.3189, 0.8059], ["Al", 0.9138, 0.8005, 0.6533], ["Al", 0.8765, 0.2096, 0.8012], ["Al", 0.4568, 0.1825, 0.7198], ["O", 0.4102, 0.8674, 0.6888], ["Al", 0.6871, 0.0537, 0.6403], ["O", 0.0072, 0.5396, 0.8491], ["Al", 0.0776, 0.3377, 0.775], ["O", 0.0096, 0.8917, 0.7443], ["O", 0.405, 0.4557, 0.6248], ["O", 0.7563, 0.2925, 0.7101], ["Al", 0.4807, 0.6906, 0.6111], ["O", 0.635, 0.4316, 0.6615], ["Al", 0.6632, 0.8439, 0.6602], ["O", 0.8784, 0.5434, 0.7155], ["O", 0.702, 0.8169, 0.5461], ["O", 0.3057, 0.3968, 0.5425], ["O", 0.9415, 0.958, 0.8892], ["O", 0.5762, 0.2413, 0.7339], ["O", 0.6054, 0.7805, 0.7103], ["Al", 0.4636, 0.291, 0.8284], ["Al", 0.9344, 0.65, 0.8263], ["O", 0.1993, 0.5013, 0.6045], ["Al", 0.6038, 0.1947, 0.5606], ["O", 0.1722, 0.9239, 0.8453], ["O", 0.232, 0.4895, 0.8599], ["Al", 0.0875, 0.1628, 0.9269], ["O", 0.5088, 0.8191, 0.8931], ["O", 0.3924, 0.0035, 0.9626], ["O", 0.2306, 0.5995, 0.6746], ["O", 0.5703, 0.7464, 0.8243], ["O", 0.7071, 0.6424, 0.7602], ["Al", 0.0968, 0.8888, 0.6109], ["O", 0.0366, 0.5101, 0.9286], ["O", 0.4819, 0.8167, 0.9673], ["O", 0.106, 0.0957, 0.8793], ["O", 0.6783, 0.4363, 0.7599]]}, "definitions": "The barrier for holes is the channel's valence edge less the insulator's, and that for electrons is the insulator's conduction edge less the channel's. By our own rule, the glass's valence edge passes over one filled level for every 20 anions, which in oxides usually puts it 0.2 to 0.7 eV under the highest, and with nitrogen can put it further. Its conduction edge passes over up to as many empty levels that are spread over fewer than ten atoms.", "notes_on_the_results": {"caveats": ["The channel has next to no gap in this calculation, and any that the real one has would lower the barrier for electrons."]}, "run_times": ["r²SCAN and HSE06 on the channel's crystal in our DFT code (8 atoms): 296 s on 16 vCPUs (Intel Xeon).", "melt, quench and vibrations of the glass with PET-MAD, 6 runs (125 atoms): 1,840 to 2,189 s each on 4 vCPUs (Intel Xeon).", "r²SCAN relaxation of the glass in our DFT code, 6 runs (125 atoms): 111 to 282 s each on 16 vCPUs (AMD EPYC, Intel Xeon).", "levels of the glass in our DFT code, once with HSE06 and twice with dielectric-dependent PBE0, 6 runs (125 atoms): 141 to 354 s each on 16 vCPUs (AMD EPYC, Intel Xeon).", "melt and quench of the insulator on the channel with PET-MAD, 10 runs (300 atoms): 671 to 3,000 s each on 16 vCPUs (AMD EPYC, Intel Xeon).", "r²SCAN relaxation of the stack in our DFT code, 10 runs (300 atoms): 267 to 737 s each on 16 vCPUs (AMD EPYC, Intel Xeon)."]}